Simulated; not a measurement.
{"subject": "A step of wet etching: the Ge–O bond of Ge(OH)₃–OSiH₃, attacked in water by HCl, with 3 further water molecules", "context": "The cluster is a free molecule that stands for one site of SiGe's oxide, with no lattice to hold it. The etchant is met in hydrochloric acid and the SC-2 clean. Clusters and etchants are crossed systematically, so this needn't be a workable etch, and one step's rate isn't a film's etch rate.", "cluster_smiles": "[OH][Ge:1]([OH])([OH])[O:2][SiH3]", "etchant_smiles": "[ClH:3]", "numbered_atoms": "1 is the centre, 2 leaves it, and 3 or an atom like it attacks. Protons on N, O, S and halogens are free to move, so the names are of the starting forms.", "total_charge": 0, "method": {"search": "A learned potential (OrbMol-v2), with a correction for the solvent that we fitted to DFT, searched at random for the complexes, intermediates and saddles, with protons passing directly or by way of the other molecules. It kept only paths on which the named etchant breaks the named bond, though a water may bind the centre too, and which leave the cluster's other bonds whole. So an attack by another of the molecules, on another bond or on a capping group may be faster. Most of that search ran on a quicker network that we taught to copy the potential, which then refined the lowest. All structures are closed shells, so no path by way of radicals, or of the solid's own electrons and holes, was searched.", "structures_and_vibrations": "B3LYP-D4 in PySCF, in a C-PCM continuum of water with SMD's radii (but at least 2 Å for metals), then converged the lowest candidates, followed each saddle downhill to both its ends by relaxations in short steps, and gave the vibrations, by differences of its forces. Its basis is def2-SVP on H to F, and def2-TZVP on heavier atoms without the main groups' f functions, with diffuse functions on N, chalcogens and halogens. Every structure, vibration and energy here is from DFT or beyond. ", "energies": "Final energies are single points by PySCF, in the def2-TZVPD basis with density fitting, in SMD's continuum of water at 25 °C, with SMD18's radii for Br and I and at least 2 Å for each metal. Elements past Kr have def2's scalar-relativistic core potentials, and there is no other relativity, no spin–orbit coupling and no counterpoise correction. The second continuum is C-PCM, with 1.2 times the van der Waals radii (1.32 Å for H, and at least 2.4 Å for metals) and no surface tensions. The values in a vacuum are on the same structures. There most ions with two or more negative charges don't bind their last electrons, which only the basis holds in. CCSD(T) is a composite estimate of its basis limit in a vacuum, with ωB97M-V's solvation energy added: Hartree–Fock in quadruple zeta, MP2's correlation extrapolated from triple and quadruple zeta (both by PySCF), and Psi4's DLPNO-CCSD(T) less its local MP2 in triple zeta, with its normal cut-offs, but for a tight one on pairs and looser ones on triples. The bases are jun-cc-pV(n+d)Z for H, B to F and Al to Cl, cc-pwCVnZ for the d block, and aug-cc-pwCVnZ less its highest diffuse shell for the heavier p block, with core potentials from Cu on. The d block's outer cores and the heavier p block's d shells are correlated, and other cores are frozen. On 14 small reactions of ours, the local approximation was 0.014 eV (0.6% of their mean size) from canonical CCSD(T) on average, and at most 0.04 eV (3%), and bound every complex a little too weakly.", "charges_and_bond_orders": "Charges, Wiberg's bond orders (both in intrinsic atomic orbitals) and frontier levels are ωB97M-V's in SMD. Atoms are numbered by their lines in that point's own structure, and angles are in degrees.", "free_energies": "A free energy adds to each method's energy the zero-point and thermal terms of a rigid rotor and harmonic oscillator, with Grimme's free-rotor entropy for soft modes, at 1 mol/L. Each state is the lowest arrangement that was found for it, with no symmetry number or entropy of conformers, so values are for one bond. Changes of conformer and of hydrogen bonds, the moves of protons away from an intermediate's centre or within the reactants' and products' complexes, and a metal's uptake of water are all taken to be fast.", "barriers_and_rates": "The barrier is the largest rise in free energy along the path, from the separate reactants, their complex, or any intermediate that is reached before that rise's top. B3LYP-D4, with estimated thermal terms, judges which minima off the path are so reached. But where such a minimum seemed deep enough to raise the barrier, and its way in lay within about 30 kJ/mol of that top, ωB97M-V at 25 °C settles it for all methods. Every method's barrier is along the path that is lowest by ωB97M-V, which needn't be its own lowest. Rates are Eyring's, with no tunnelling or recrossing. The continuum is that of pure water at 25 °C at every temperature, which is a rough stand-in for a hot or concentrated bath, and its own entropy is counted in the energy. Bringing molecules together costs a gas's entropy here, so a barrier from the separate reactants probably grows too fast with temperature, by roughly 15 kJ/mol in 100 K, and these rates give no reliable activation energy."}, "known_errors": "These calculations missed their check against measurements, in every method. On 31 measured rates of molecules in water, ωB97M-V's barriers are 13 kJ/mol (17%) off on average, which is over a hundredfold in rate. It orders 49 of 53 clearly different pairs of molecules' rates rightly, but its differences are about as far off as the measured ones are large. Against 19 etch rates of Si, Ge and their compounds, each taken as one site's barrier, it's 27 kJ/mol (30%) off, and orders only 16 of 21 clear pairs rightly, so it doesn't predict selectivities. Its 22 activation energies are 30 kJ/mol (51%) too low on average. No molecule tested an oxidation, fluoride's attack on Si, or any bond of Si or Ge but Si–O, and nothing tested HfO₂, ZrO₂, a low-k film or any III–V compound but AlN. In our own tests, three new searches in place of the one, with an earlier and less thorough way of following them up, moved 102 barriers by 4 kJ/mol (6%) on average, 13 of them by over 10, and by at most 26. Converging and vibrating the structures again in a triple-zeta basis on every atom moved 21 smaller cases' barriers by 1.2 kJ/mol (1.4%) on average, and by at most 4. The forces leave out the grid's response. Adding it, on a finer grid, moved 34 structures' free energies by 0.3 kJ/mol on average (0.4% of a typical barrier), and by at most 3.", "separate_reactants": {"about": "The zero of every level is the cluster alone at 1 mol/L, and the etchant together with its waters at 1 mol/L, each in the continuum. That leaves out the coming together of Cl⁻ and H₃O⁺ from a dilute bath, whose free energy is +22 kJ/mol by ωB97M-V at 1 mol/L, from three waters round each.", "cluster": {"centre": "Ge2", "centre's_charge": 1.8, "centre's_neighbours": [{"atoms": "Ge2–O5", "group": "O(Si), which leaves", "length_ang": 1.762, "bond_order": 0.74, "charge": -0.98, "hydrogen_bonds_accepted": 0}, {"atoms": "Ge2–O1", "group": "OH", "length_ang": 1.772, "bond_order": 0.78, "charge": -0.86, "hydrogen_bonds_accepted": 0, "angle_from_the_leaving_atom": 102}, {"atoms": "Ge2–O3", "group": "OH", "length_ang": 1.771, "bond_order": 0.78, "charge": -0.87, "hydrogen_bonds_accepted": 0, "angle_from_the_leaving_atom": 113}, {"atoms": "Ge2–O4", "group": "OH", "length_ang": 1.771, "bond_order": 0.78, "charge": -0.87, "hydrogen_bonds_accepted": 0, "angle_from_the_leaving_atom": 112}], "highest_filled_eV": -11.138, "lowest_empty_eV": 0.47, "imaginary_modes_counted_as_real_per_cm": ["2i"]}, "etchant_with_its_waters": {"molecules": "Cl⁻ + H₃O⁺ + 2 H₂O", "highest_filled_eV": -9.665}}, "mechanism": "associative: the centre takes a new group, and the bond breaks afterwards", "lowest_path_found": [{"point": "the reactants' complex", "molecules": "GeSiH₆O₄ + Cl⁻ + H₃O⁺ + 2 H₂O", "free_energy_at_25_C_kJ_per_mol": {"ωB97M-V": 13.3, "PBE0-D3(BJ)": 9.1, "r²SCAN-D4": 10.1, "LC-ωPBE-D3(BJ)": 15.7, "CCSD(T)": 12.9, "ωB97M-V in C-PCM": 17.4}, "energy_without_thermal_terms_by_ωB97M-V_kJ_per_mol": -51.4, "centre": "Ge2", "centre's_charge": 1.79, "centre's_neighbours": [{"atoms": "Ge2–O5", "group": "O(Si), which leaves", "length_ang": 1.756, "bond_order": 0.76, "charge": -0.97, "hydrogen_bonds_accepted": 0}, {"atoms": "Ge2–O1", "group": "OH", "length_ang": 1.798, "bond_order": 0.7, "charge": -0.82, "hydrogen_bonds_accepted": 1, "angle_from_the_leaving_atom": 109}, {"atoms": "Ge2–O3", "group": "OH", "length_ang": 1.76, "bond_order": 0.81, "charge": -0.88, "hydrogen_bonds_accepted": 0, "angle_from_the_leaving_atom": 107}, {"atoms": "Ge2–O4", "group": "OH", "length_ang": 1.766, "bond_order": 0.8, "charge": -0.88, "hydrogen_bonds_accepted": 0, "angle_from_the_leaving_atom": 107}]}, {"point": "saddle 1", "what": "Between the two ends of its descents, Ge2–Cl7 forms.", "unstable_mode_per_cm": "80i", "that_mode_mostly_changes": ["Ge2–Cl7"], "free_energy_at_25_C_kJ_per_mol": {"ωB97M-V": 27.3, "PBE0-D3(BJ)": 28.5, "r²SCAN-D4": 26.9, "LC-ωPBE-D3(BJ)": 33.4, "CCSD(T)": 34.9, "ωB97M-V in C-PCM": 23.5}, "energy_without_thermal_terms_by_ωB97M-V_kJ_per_mol": -43.6, "centre": "Ge2", "centre's_charge": 1.72, "centre's_neighbours": [{"atoms": "Ge2–O5", "group": "O(Si), which leaves", "length_ang": 1.761, "bond_order": 0.75, "charge": -0.97, "hydrogen_bonds_accepted": 0}, {"atoms": "Ge2–O1", "group": "OH", "length_ang": 1.789, "bond_order": 0.74, "charge": -0.83, "hydrogen_bonds_accepted": 1, "angle_from_the_leaving_atom": 115}, {"atoms": "Ge2–O3", "group": "OH", "length_ang": 1.809, "bond_order": 0.68, "charge": -0.82, "hydrogen_bonds_accepted": 1, "angle_from_the_leaving_atom": 102}, {"atoms": "Ge2–O4", "group": "OH", "length_ang": 1.784, "bond_order": 0.75, "charge": -0.83, "hydrogen_bonds_accepted": 1, "angle_from_the_leaving_atom": 117}, {"atoms": "Ge2–Cl7", "group": "Cl", "length_ang": 2.877, "bond_order": 0.21, "charge": -0.73, "hydrogen_bonds_accepted": 0, "angle_from_the_leaving_atom": 86}]}, {"point": "intermediate 1", "what": "an adduct", "molecules": "GeSiH₆O₄Cl⁻ + H₃O⁺ + 2 H₂O", "free_energy_at_25_C_kJ_per_mol": {"ωB97M-V": 20.7, "PBE0-D3(BJ)": 20.2, "r²SCAN-D4": 15.7, "LC-ωPBE-D3(BJ)": 25.9, "CCSD(T)": 29.6, "ωB97M-V in C-PCM": 15.8}, "energy_without_thermal_terms_by_ωB97M-V_kJ_per_mol": -49.7, "centre": "Ge2", "centre's_charge": 1.63, "centre's_neighbours": [{"atoms": "Ge2–O5", "group": "O(Si), which leaves", "length_ang": 1.858, "bond_order": 0.57, "charge": -0.96, "hydrogen_bonds_accepted": 1}, {"atoms": "Ge2–O1", "group": "OH", "length_ang": 1.805, "bond_order": 0.71, "charge": -0.83, "hydrogen_bonds_accepted": 1, "angle_from_the_leaving_atom": 92}, {"atoms": "Ge2–O3", "group": "OH", "length_ang": 1.794, "bond_order": 0.74, "charge": -0.86, "hydrogen_bonds_accepted": 0, "angle_from_the_leaving_atom": 92}, {"atoms": "Ge2–O4", "group": "OH", "length_ang": 1.806, "bond_order": 0.71, "charge": -0.83, "hydrogen_bonds_accepted": 1, "angle_from_the_leaving_atom": 92}, {"atoms": "Ge2–Cl7", "group": "Cl", "length_ang": 2.479, "bond_order": 0.49, "charge": -0.59, "hydrogen_bonds_accepted": 0, "angle_from_the_leaving_atom": 180}]}, {"point": "saddle 2", "what": "Between the two ends of its descents, H18 moves from O8 to O5 and H19 moves from O10 to O8.", "unstable_mode_per_cm": "572i", "that_mode_mostly_changes": ["O8–H18", "O5–H18"], "free_energy_at_25_C_kJ_per_mol": {"ωB97M-V": 28.9, "PBE0-D3(BJ)": 29.3, "r²SCAN-D4": 23.4, "LC-ωPBE-D3(BJ)": 32.5, "CCSD(T)": 39.9, "ωB97M-V in C-PCM": 26.5}, "energy_without_thermal_terms_by_ωB97M-V_kJ_per_mol": -33.6, "centre": "Ge2", "centre's_charge": 1.6, "centre's_neighbours": [{"atoms": "Ge2–O5", "group": "OH(Si), which leaves", "length_ang": 1.966, "bond_order": 0.44, "charge": -0.89, "hydrogen_bonds_accepted": 0}, {"atoms": "Ge2–O1", "group": "OH", "length_ang": 1.805, "bond_order": 0.71, "charge": -0.84, "hydrogen_bonds_accepted": 1, "angle_from_the_leaving_atom": 88}, {"atoms": "Ge2–O3", "group": "OH", "length_ang": 1.793, "bond_order": 0.74, "charge": -0.85, "hydrogen_bonds_accepted": 0, "angle_from_the_leaving_atom": 86}, {"atoms": "Ge2–O4", "group": "OH", "length_ang": 1.803, "bond_order": 0.72, "charge": -0.83, "hydrogen_bonds_accepted": 1, "angle_from_the_leaving_atom": 90}, {"atoms": "Ge2–Cl7", "group": "Cl", "length_ang": 2.332, "bond_order": 0.63, "charge": -0.5, "hydrogen_bonds_accepted": 0, "angle_from_the_leaving_atom": 179}], "other_changing_bonds": [{"atoms": "O5–H18", "length_ang": 1.186, "bond_order": 0.44}, {"atoms": "O8–H18", "length_ang": 1.234, "bond_order": 0.4}, {"atoms": "O8–H19", "length_ang": 1.021, "bond_order": 0.67}, {"atoms": "O10–H19", "length_ang": 1.577, "bond_order": 0.17}]}, {"point": "intermediate 2", "what": "an adduct", "molecules": "GeSiH₇O₄Cl + 3 H₂O", "free_energy_at_25_C_kJ_per_mol": {"ωB97M-V": 28.1, "PBE0-D3(BJ)": 31.9, "r²SCAN-D4": 28.6, "LC-ωPBE-D3(BJ)": 33.5, "CCSD(T)": 36.8, "ωB97M-V in C-PCM": 22.6}, "energy_without_thermal_terms_by_ωB97M-V_kJ_per_mol": -38.3, "centre": "Ge2", "centre's_charge": 1.6, "centre's_neighbours": [{"atoms": "Ge2–O5", "group": "OH(Si), which leaves", "length_ang": 2.029, "bond_order": 0.38, "charge": -0.84, "hydrogen_bonds_accepted": 0}, {"atoms": "Ge2–O1", "group": "OH", "length_ang": 1.8, "bond_order": 0.72, "charge": -0.83, "hydrogen_bonds_accepted": 1, "angle_from_the_leaving_atom": 86}, {"atoms": "Ge2–O3", "group": "OH", "length_ang": 1.789, "bond_order": 0.75, "charge": -0.85, "hydrogen_bonds_accepted": 0, "angle_from_the_leaving_atom": 83}, {"atoms": "Ge2–O4", "group": "OH", "length_ang": 1.798, "bond_order": 0.73, "charge": -0.83, "hydrogen_bonds_accepted": 1, "angle_from_the_leaving_atom": 89}, {"atoms": "Ge2–Cl7", "group": "Cl", "length_ang": 2.296, "bond_order": 0.67, "charge": -0.47, "hydrogen_bonds_accepted": 0, "angle_from_the_leaving_atom": 179}]}, {"point": "saddle 3", "what": "Between the two ends of its descents, Ge2–O5 breaks.", "unstable_mode_per_cm": "91i", "that_mode_mostly_changes": ["Ge2–O5"], "free_energy_at_25_C_kJ_per_mol": {"ωB97M-V": 30.3, "PBE0-D3(BJ)": 35.5, "r²SCAN-D4": 35.0, "LC-ωPBE-D3(BJ)": 37.5, "CCSD(T)": 35.0, "ωB97M-V in C-PCM": 23.5}, "energy_without_thermal_terms_by_ωB97M-V_kJ_per_mol": -32.4, "centre": "Ge2", "centre's_charge": 1.6, "centre's_neighbours": [{"atoms": "Ge2–O5", "group": "OH(Si), which leaves", "length_ang": 2.389, "bond_order": 0.18, "charge": -0.88, "hydrogen_bonds_accepted": 0}, {"atoms": "Ge2–O1", "group": "OH", "length_ang": 1.791, "bond_order": 0.74, "charge": -0.83, "hydrogen_bonds_accepted": 1, "angle_from_the_leaving_atom": 79}, {"atoms": "Ge2–O3", "group": "OH", "length_ang": 1.779, "bond_order": 0.77, "charge": -0.84, "hydrogen_bonds_accepted": 0, "angle_from_the_leaving_atom": 78}, {"atoms": "Ge2–O4", "group": "OH", "length_ang": 1.764, "bond_order": 0.8, "charge": -0.88, "hydrogen_bonds_accepted": 0, "angle_from_the_leaving_atom": 85}, {"atoms": "Ge2–Cl7", "group": "Cl", "length_ang": 2.229, "bond_order": 0.75, "charge": -0.42, "hydrogen_bonds_accepted": 0, "angle_from_the_leaving_atom": 173}]}, {"point": "the products' complex", "molecules": "GeH₃O₃Cl + SiH₄O + 3 H₂O", "free_energy_at_25_C_kJ_per_mol": {"ωB97M-V": 14.5, "PBE0-D3(BJ)": 12.4, "r²SCAN-D4": 16.4, "LC-ωPBE-D3(BJ)": 16.5, "CCSD(T)": 9.1, "ωB97M-V in C-PCM": 12.6}, "energy_without_thermal_terms_by_ωB97M-V_kJ_per_mol": -41.6, "centre": "Ge2", "centre's_charge": 1.62, "centre's_neighbours": [{"atoms": "Ge2–O5", "group": "OH(Si), which leaves", "length_ang": 3.589, "bond_order": 0, "charge": -0.9, "hydrogen_bonds_accepted": 1}, {"atoms": "Ge2–O1", "group": "OH", "length_ang": 1.758, "bond_order": 0.83, "charge": -0.88, "hydrogen_bonds_accepted": 0}, {"atoms": "Ge2–O3", "group": "OH", "length_ang": 1.778, "bond_order": 0.76, "charge": -0.85, "hydrogen_bonds_accepted": 1}, {"atoms": "Ge2–O4", "group": "OH", "length_ang": 1.757, "bond_order": 0.83, "charge": -0.87, "hydrogen_bonds_accepted": 0}, {"atoms": "Ge2–Cl7", "group": "Cl", "length_ang": 2.185, "bond_order": 0.81, "charge": -0.37, "hydrogen_bonds_accepted": 0}]}], "barrier": {"at_25_C_kJ_per_mol": {"ωB97M-V": 30.3, "PBE0-D3(BJ)": 35.5, "r²SCAN-D4": 35.0, "LC-ωPBE-D3(BJ)": 37.5, "CCSD(T)": 39.9, "ωB97M-V in C-PCM": 27.3}, "range_over_the_methods_kJ_per_mol": 12.6, "that_range_as_percent_of_ωB97M-V's_barrier": 42, "by_ωB97M-V_it_runs": "from the separate reactants to saddle 3", "its_parts_by_ωB97M-V_kJ_per_mol": {"energy_in_a_vacuum": -121.4, "the_continuum": 88.9, "zero_point_energy": 8.2, "thermal_enthalpy": 1.4, "minus_T_times_entropy": 53.0}, "the_same_rise_by_the_structures'_B3LYP-D4_kJ_per_mol": 29.6}, "rates": [{"celsius": 25, "barrier_by_ωB97M-V_kJ_per_mol": 30.3, "log10_of_the_rate_per_second_with_1_mol_per_L_of_etchant_with_its_parts_together": {"ωB97M-V": 7.5, "PBE0-D3(BJ)": 6.6, "r²SCAN-D4": 6.7, "LC-ωPBE-D3(BJ)": 6.2, "CCSD(T)": 5.8, "ωB97M-V in C-PCM": 8.0}}, {"celsius": 80, "barrier_by_ωB97M-V_kJ_per_mol": 40.3, "log10_of_the_rate_per_second_with_1_mol_per_L_of_etchant_with_its_parts_together": {"ωB97M-V": 6.9, "PBE0-D3(BJ)": 6.1, "r²SCAN-D4": 6.2, "LC-ωPBE-D3(BJ)": 5.8, "CCSD(T)": 5.3, "ωB97M-V in C-PCM": 7.3}}], "other_minima": [{"point": "intermediate 3", "what": "an adduct", "molecules": "GeSiH₇O₄Cl + 3 H₂O", "free_energy_at_25_C_kJ_per_mol": {"ωB97M-V": 4.6, "PBE0-D3(BJ)": 9.7, "r²SCAN-D4": 7.2, "LC-ωPBE-D3(BJ)": 9.4, "CCSD(T)": 12.4, "ωB97M-V in C-PCM": -0.8}, "energy_without_thermal_terms_by_ωB97M-V_kJ_per_mol": -56.0, "centre": "Ge2", "centre's_charge": 1.62, "centre's_neighbours": [{"atoms": "Ge2–O5", "group": "O(Si), which leaves", "length_ang": 1.779, "bond_order": 0.71, "charge": -0.98, "hydrogen_bonds_accepted": 0}, {"atoms": "Ge2–O1", "group": "OH", "length_ang": 1.804, "bond_order": 0.71, "charge": -0.83, "hydrogen_bonds_accepted": 1, "angle_from_the_leaving_atom": 117}, {"atoms": "Ge2–O3", "group": "OH", "length_ang": 1.788, "bond_order": 0.77, "charge": -0.86, "hydrogen_bonds_accepted": 0, "angle_from_the_leaving_atom": 120}, {"atoms": "Ge2–O4", "group": "OH₂", "length_ang": 1.966, "bond_order": 0.44, "charge": -0.7, "hydrogen_bonds_accepted": 0, "angle_from_the_leaving_atom": 87}, {"atoms": "Ge2–Cl7", "group": "Cl", "length_ang": 2.355, "bond_order": 0.59, "charge": -0.5, "hydrogen_bonds_accepted": 0, "angle_from_the_leaving_atom": 94}]}], "net_reaction": {"about": "That bond's reaction with the neutral reagent, between separate molecules in the continuum with no explicit water, each at 1 mol/L but for water, which is pure. Against eight measured equilibria, ωB97M-V's net reactions are 28 kJ/mol (109%) too favourable for the four in which HF replaces a borate's OH, and 6 (47%) off on average for the rest.", "smiles": "Cl + [OH][Ge]([OH])([OH])[O][SiH3] >> O[SiH3] + [OH][Ge]([OH])([OH])[Cl]", "free_energy_at_25_C_kJ_per_mol": {"ωB97M-V": -26.1, "PBE0-D3(BJ)": -31.1, "r²SCAN-D4": -28.1, "LC-ωPBE-D3(BJ)": -23.0, "CCSD(T)": -23.5, "ωB97M-V in C-PCM": -20.0}, "energy_without_thermal_terms_by_ωB97M-V_kJ_per_mol": -28.0}, "other_saddles_or_held_points": {"about": "These are the structures' own B3LYP-D4 energies, with no thermal terms, above the reactants' complex. None is on the paths above.", "list": [{"between": ["the reactants' complex", "intermediate 3"], "is_a_saddle": true, "energy_kJ_per_mol": 33.7, "changing_bonds_ang": ["O–H 1.21", "Ge–Cl 2.46", "O–H 1.20"]}, {"between": ["the products' complex", "intermediate 1"], "is_a_saddle": true, "energy_kJ_per_mol": 48.1, "changing_bonds_ang": ["Ge–O 2.04", "O–H 1.24", "O–H 1.18"]}, {"between": ["intermediate 3", "intermediate 2"], "is_a_saddle": true, "energy_kJ_per_mol": 49.0, "changing_bonds_ang": ["O–H 1.62", "O–H 1.32", "O–H 1.12"]}]}, "starts_in_the_search": 10168, "series": ["Ge–OSiH₃, with OH or F on the centre, in which what changes is the number of F groups on the centre", "Ge(OH)₃–OSiH₃ with each etchant"], "structures_ang": {"the separate cluster": ["O 1.865 -1.162 -1.121", "Ge 0.266 -0.451 -0.840", "O -0.191 0.815 -1.991", "O -1.086 -1.580 -1.021", "O 0.420 0.152 0.808", "Si -0.483 0.978 1.921", "H 1.944 -1.561 -2.004", "H 0.478 1.516 -2.065", "H -0.996 -2.368 -0.460", "H -0.630 2.396 1.510", "H 0.240 0.899 3.210", "H -1.827 0.366 2.054"], "the reactants' complex": ["O -0.017 1.768 -0.092", "Ge -0.349 0.408 -1.219", "O -1.971 -0.154 -0.827", "O 0.924 -0.815 -1.174", "O -0.390 1.037 -2.858", "Si 0.385 0.765 -4.296", "Cl 0.897 -2.681 1.330", "O -0.406 1.027 2.389", "O -1.734 -1.104 1.757", "O 1.771 -0.157 2.931", "H 0.866 2.159 -0.215", "H -2.014 -0.531 0.086", "H 0.904 -1.392 -0.366", "H -0.230 1.674 -5.290", "H 0.208 -0.644 -4.721", "H 1.832 1.061 -4.167", "H 1.600 -1.025 2.485", "H -0.249 1.409 1.465", "H -1.025 0.232 2.237", "H -0.988 -1.753 1.684", "H -2.412 -1.517 2.315", "H 0.498 0.599 2.675", "H 1.896 -0.367 3.870"], "saddle 1": ["O 0.879 0.544 1.203", "Ge 0.588 0.053 -0.493", "O -0.006 -1.640 -0.264", "O -0.857 0.655 -1.350", "O 2.035 -0.209 -1.462", "Si 3.385 0.603 -1.967", "Cl 1.147 2.864 -0.757", "O -2.119 -1.650 1.235", "O -1.089 -0.119 2.999", "O -3.310 0.018 -0.285", "H 1.120 1.491 1.196", "H -1.290 -1.782 0.658", "H -0.729 1.613 -1.492", "H 4.054 1.309 -0.852", "H 3.079 1.544 -3.068", "H 4.293 -0.452 -2.482", "H 0.697 -2.256 0.000", "H -1.774 -1.080 2.023", "H -2.706 -1.023 0.663", "H -0.320 0.166 2.445", "H -0.707 -0.568 3.770", "H -2.489 0.299 -0.759", "H -3.881 -0.378 -0.961"], "intermediate 1": ["O 0.943 1.692 0.493", "Ge 1.192 0.423 -0.766", "O 1.304 0.877 -2.498", "O 1.523 -1.274 -0.246", "O -0.633 0.101 -0.909", "Si -1.621 0.158 -2.236", "Cl 3.625 0.851 -0.571", "O 0.066 -2.474 1.715", "O -1.647 -0.622 1.345", "O -0.712 1.370 2.627", "H 1.803 2.054 0.766", "H 2.216 1.112 -2.733", "H 2.476 -1.391 -0.099", "H -1.695 1.525 -2.804", "H -1.177 -0.789 -3.288", "H -2.969 -0.243 -1.762", "H -1.362 0.160 1.954", "H -0.223 -3.356 1.432", "H 0.652 -2.136 0.990", "H -1.041 -1.422 1.580", "H -1.314 -0.338 0.421", "H -1.316 2.125 2.701", "H -0.091 1.595 1.888"], "saddle 2": ["O -0.310 -1.704 -0.544", "Ge 1.050 -0.825 0.255", "O 1.709 -1.405 1.818", "O 1.595 0.744 -0.449", "O -0.294 0.123 1.332", "Si -0.525 0.051 2.991", "Cl 2.653 -1.960 -1.002", "O -1.763 1.506 -0.001", "O 0.787 1.182 -3.071", "O -1.612 0.146 -2.196", "H -1.249 -0.627 -1.709", "H 2.479 -1.982 1.690", "H 1.158 1.484 0.006", "H 0.639 0.610 3.712", "H -1.719 0.891 3.247", "H -0.791 -1.338 3.423", "H 1.183 1.012 -2.185", "H -1.038 0.800 0.705", "H -1.789 1.038 -0.908", "H 1.282 0.615 -3.682", "H -0.815 0.526 -2.641", "H -2.671 1.500 0.347", "H 0.041 -2.389 -1.136"], "intermediate 2": ["O -0.285 -1.735 -0.578", "Ge 1.076 -0.870 0.221", "O 1.677 -1.430 1.811", "O 1.545 0.749 -0.405", "O -0.347 0.029 1.353", "Si -0.570 -0.068 3.025", "Cl 2.705 -1.912 -1.017", "O -2.020 1.369 0.052", "O 0.723 1.297 -3.012", "O -1.652 0.077 -2.253", "H -1.255 -0.660 -1.739", "H 2.470 -1.983 1.727", "H 1.085 1.453 0.082", "H 0.589 0.520 3.726", "H -1.786 0.735 3.287", "H -0.787 -1.472 3.425", "H 1.119 1.093 -2.134", "H -1.046 0.604 0.812", "H -1.746 2.297 -0.019", "H 1.261 0.806 -3.652", "H -0.866 0.519 -2.653", "H -1.949 0.989 -0.871", "H 0.059 -2.408 -1.189"], "saddle 3": ["O -1.711 0.646 0.050", "Ge -0.749 0.070 1.447", "O -1.150 -1.489 2.204", "O 0.975 0.439 1.531", "O -0.102 -1.495 -0.238", "Si -0.395 -3.133 -0.259", "Cl -1.615 1.501 2.921", "O 1.575 -0.374 -1.902", "O -0.787 3.085 -0.940", "O 1.670 2.011 -0.576", "H -1.563 0.041 -0.698", "H -1.716 -1.375 2.985", "H 1.272 1.035 0.793", "H 0.326 -3.820 0.838", "H 0.083 -3.664 -1.560", "H -1.850 -3.363 -0.130", "H -1.221 2.283 -0.569", "H 0.572 -1.105 -0.882", "H 1.714 0.516 -1.497", "H -1.021 3.803 -0.332", "H 0.842 2.535 -0.738", "H 2.449 -0.794 -1.906", "H 2.401 2.646 -0.540"], "the products' complex": ["O 2.331 1.299 1.239", "Ge 0.819 0.491 0.850", "O -0.093 1.257 -0.469", "O -0.146 0.521 2.318", "O -2.356 -0.927 1.739", "Si -2.407 -2.580 1.866", "Cl 1.213 -1.575 0.258", "O 1.484 1.348 -2.684", "O -2.678 0.314 -0.578", "O 3.727 1.565 -1.039", "H 2.907 1.400 0.428", "H 0.423 1.300 -1.316", "H -0.985 0.001 2.202", "H -1.473 -2.961 2.949", "H -3.776 -3.037 2.215", "H -2.001 -3.215 0.588", "H -2.556 -0.502 0.852", "H 1.435 0.552 -3.238", "H 1.342 2.090 -3.295", "H -1.761 0.671 -0.654", "H -2.776 -0.294 -1.327", "H 4.322 0.817 -1.204", "H 3.003 1.467 -1.699"], "intermediate 3": ["O 0.522 0.112 1.525", "Ge 1.227 0.384 -0.114", "O 2.778 -0.358 -0.605", "O 0.405 -1.304 -0.696", "O 0.195 1.192 -1.317", "Si -0.529 2.671 -1.431", "Cl 2.272 2.379 0.573", "O -2.192 -1.129 -0.820", "O -2.253 0.363 1.449", "O 1.074 -3.410 0.735", "H 0.852 0.778 2.152", "H 3.517 0.242 -0.412", "H -0.608 -1.280 -0.756", "H 0.402 3.690 -1.972", "H -1.665 2.507 -2.369", "H -1.040 3.120 -0.113", "H -2.454 1.297 1.288", "H -2.651 -1.970 -0.668", "H -2.352 -0.588 -0.004", "H -1.273 0.326 1.544", "H 0.664 -2.107 -0.148", "H 1.163 -3.167 1.671", "H 1.949 -3.749 0.486"]}, "run_times": ["search by a learned potential (OrbMol-v2) plus a model of solvation, 3 runs (11 to 23 atoms): 72 to 1,218 s each on 16 vCPUs (AMD EPYC).", "convergence of saddles, with the descents to their ends, by B3LYP-D4 in C-PCM water, in PySCF, 7 runs (23 atoms): 362 to 548 s each on 8 vCPUs (AMD EPYC, Intel Xeon).", "relaxation of the lowest candidates by B3LYP-D4 in C-PCM water, in PySCF, 5 runs (23 atoms): 330 to 443 s each on 8 vCPUs (AMD EPYC).", "vibrations by B3LYP-D4 in C-PCM water, in PySCF, 8 runs (23 atoms): 499 to 1,004 s each on 16 vCPUs (AMD EPYC, Intel Xeon).", "relaxation of the lowest candidates by B3LYP-D4 in C-PCM water, in PySCF, 5 runs (2 to 12 atoms): 16 to 324 s each on 4 vCPUs (AMD EPYC, Intel Xeon).", "vibrations by B3LYP-D4 in C-PCM water, in PySCF, 5 runs (2 to 12 atoms): 7 to 275 s each on 4 vCPUs (AMD EPYC).", "search by a learned potential (OrbMol-v2) plus a model of solvation, 3 runs (2 to 8 atoms): 9 to 186 s each on 4 vCPUs (AMD EPYC).", "def2-TZVPD single points in PySCF, in four functionals in SMD water, and in ωB97M-V also in C-PCM and a vacuum, 13 runs (2 to 23 atoms): 9 to 850 s each on 4 vCPUs (AMD EPYC, Intel Xeon)."]}